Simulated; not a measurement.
{"property": "XPS core-level shifts at a defect", "host": "bixbyite In₂O₃", "formula": "In2O3", "space_group": "Ia-3", "defect": "C on a site of O next to a vacancy of O", "symbol": "C_O–v_O(0)", "charge": 0, "series": ["Core-level shifts of the host's atoms around a guest on a site of O next to a vacancy of O in bixbyite In₂O₃"], "method": "Every value is calculated by DFT, and not measured, in the plane-wave PAW program VASP 6.6.1. The cell has 160 sites, on a lattice from r²SCAN in our DFT code, with one mean-value k-point, a cutoff of 410 eV and the PAW files C, In_d and O. The start is the lowest state of this charge in an earlier search of many sites, shapes and spins, in r²SCAN and HSE06. Its relaxation is in the meta-GGA r²SCAN, as a closed shell. That state's bonds, charges and core levels are used to choose at most three atoms, within 5.5 Å of the defect. On that structure, r²SCAN, the screened hybrid HSE06 and the GGA PBEsol give each one's binding energy as the difference of two total energies (ΔSCF), without and with a whole core hole. Its electron leaves the cell, the valence electrons relax, and the atoms and the other core electrons are held. The hole has no spin, and there is no spin–orbit coupling. Such an energy holds a constant of the PAW file, so only its shift is given, from a reference in the same supercell. Our own code aligns each cell with the perfect one by its far atoms' core levels, and takes out the potential of a charged defect's images, as Kumagai and Oba's point charges (Phys. Rev. B 89, 195205) in the crystal's calculated static permittivity. Bader charges are from critic2, with the smooth valence density summed in the whole density's basins, so they can differ from all-electron ones. The warm-ups start from neutral atoms' density, which in a charged cell draws a harmless warning from VASP's mixer (BRMIX).", "definitions": "A positive shift is to a higher binding energy. It's that between two peaks of one sample, with one Fermi level, in the limit of few defects. A defect that moves the Fermi level also moves all the peaks together, which isn't counted. A charged defect's own potential is counted, with no screening by free carriers or by a nearby defect of the other sign. The initial-state part is from the Kohn–Sham core level in the ground state, and the screening part is the rest, which is negative where the electrons screen the hole better than at the reference. The final state is the one that an SCF with a closed shell reached, and there are no satellites, widths or intensities. Few atoms lie beside a dilute defect, so a shift doesn't show that its peak could be seen. A small v is a vacancy.", "lab_check": "This method missed its lab check, whose mark was a mean miss of 25%. On 36 shifts of a host's atom with one or two known bonds changed, r²SCAN's mean miss was 0.63 eV, or 56% of the measured shifts' mean size (59% in HSE06 and 52% in PBEsol). Of the 34 that were measured at 0.3 eV or more, it gave 33 the right sign and 1 almost no shift, but it gave the smaller shift of Si–H in silicon the wrong sign. All are lines of O, C, Si, Ge or As, so no metal's line was checked, and none was measured at a lone defect in a bulk crystal. They are of the same bond at a surface, at an interface or in a film, where its strain, screening and charge differ. Our shift was too large in 13 of the 14 where our defect was charged (mostly O–H), and too small in 15 of the 22 where it was neutral. On 6 shifts between two forms of a guest, mostly in heavily doped or implanted samples, r²SCAN's mean miss was 2.55 eV (89%), with every sign right. Most of that miss is from two shifts in SiO₂ between forms of opposite charge, which it made about 2.5 times too large.", "known_error": "In our tests in r²SCAN, a cell about twice as large moved 35 shifts at 16 charged defects by a mean 0.02 eV (1.5% of their mean size) and at most 0.08, and 12 shifts at 6 neutral ones by a mean 0.04 eV (6%) and at most 0.15, at a deep defect in silicon. A cutoff of 600 eV with harder PAW files for the light elements moved 20 shifts by a mean 0.01 eV (0.7%). Like atoms' core levels in the perfect cells differ by up to 0.04 eV, and mostly by under 0.01, so a shift of under 0.1 eV means little. Searching 61 defects again, with three times the random moves, found a lower state at 7 of their 183 stable charges (4%).", "lines": [{"line": "C 1s", "atom": "C1", "which": "the defect's own C", "neighbours_in_r²SCAN": "4 In at 2.11 to 2.21 Å", "Bader_charge_in_r²SCAN_e": -1.33, "against": "the line of C_O(+2) in the same crystal", "no_value": {"r²SCAN": "Its reference gave no value. With the core hole, the electrons didn't pass our tests of convergence."}}, {"line": "In 3d", "atom": "In3", "which": "the In whose bonds the defect changes most, or one of several such, which is on or near a site of its own, 2.1 Å from the nearest part of the defect", "neighbours_in_r²SCAN": "4 O at 2.09 to 2.31 Å and 1 C at 2.12 Å", "Bader_charge_in_r²SCAN_e": 1.52, "against": "the line of In on the same kind of site in the perfect crystal", "shift_eV": {"r²SCAN": -0.38, "HSE06": -0.41, "PBEsol": -0.29}, "shift_from_the_mean_line_of_all_its_sites_eV": {"r²SCAN": -0.37, "HSE06": -0.4, "PBEsol": -0.28}, "agreement_between_methods": "The three methods agree on the sign. They span 0.12 eV, or 33% of their mean size.", "parts_in_r²SCAN_eV": {"initial_state": 0.01, "screening": -0.39}, "alignment_and_images_included_in_r²SCAN_eV": -0.02, "reference_sites_in_r²SCAN": [{"share": 0.25, "neighbours": "6 O at 2.18 Å", "Bader_charge_e": 1.94, "shift_from_the_mean_eV": -0.04}, {"is_this_atom's": true, "share": 0.75, "neighbours": "6 O at 2.13 to 2.23 Å", "Bader_charge_e": 1.93, "shift_from_the_mean_eV": 0.01}]}, {"line": "O 1s", "atom": "O8", "which": "of the O at and around the defect, the one with the largest initial-state shift, which is on or near a site of its own, 2.6 Å from the nearest part of the defect", "neighbours_in_r²SCAN": "4 In at 2.14 to 2.28 Å", "Bader_charge_in_r²SCAN_e": -1.27, "against": "the line of O in the perfect crystal", "shift_eV": {"r²SCAN": 0.52, "HSE06": 0.55, "PBEsol": 0.48}, "agreement_between_methods": "The three methods agree on the sign. They span 0.07 eV, or 14% of their mean size.", "parts_in_r²SCAN_eV": {"initial_state": 0.66, "screening": -0.14}, "alignment_and_images_included_in_r²SCAN_eV": -0.02, "reference_sites_in_r²SCAN": [{"neighbours": "4 In at 2.13 to 2.23 Å", "Bader_charge_e": -1.29}]}], "structure_in_r²SCAN": {"shape": "One C lies on a 4-fold site of O, with 4 In at 2.11 to 2.21 Å. A 4-fold site of O is empty, 2.59 Å from the C.", "largest_force_eV_per_Å": 0.03, "nearest_and_most_shifted_atoms": {"columns": "atom, x, y and z (Å from the defect's middle), Bader charge (e), and initial-state shift (eV; C 1s, In 3d and O 1s) from its own site in the perfect crystal, or for one of the defect's own atoms from its reference", "rows": ["C1 -1.274 -0.226 0.026 -1.33 -5.36", "In2 0.012 -1.085 1.464 +1.62 -0.19", "In3 -0.350 1.214 -1.222 +1.52 +0.01", "In4 -2.386 -1.332 -1.458 +1.75 -0.33", "In5 -2.398 1.139 1.353 +1.76 -0.28", "In6 2.698 1.229 1.544 +1.85 +0.65", "In7 2.749 -1.534 -0.877 +1.85 +0.53", "O8 3.851 -0.181 0.423 -1.27 +0.66", "O9 1.300 -2.476 0.406 -1.28 +0.28", "O10 1.641 -0.241 2.653 -1.27 +0.39", "O11 1.287 2.099 -2.183 -1.29 +0.28", "O12 -1.045 2.672 0.435 -1.29 -0.47", "O13 -1.068 -0.140 -2.934 -1.30 -0.58", "O14 -1.143 0.178 3.001 -1.30 -0.45", "O15 -3.450 -2.495 0.079 -1.28 -0.23", "O16 3.550 2.578 0.097 -1.28 +0.29"]}, "references": {"C_O(+2)": "One C lies between the sites, with 2 O at 1.28 to 1.31 Å and 2 In at 2.21 to 2.59 Å. A 4-fold site of O is empty, 2.30 Å from the C. Of the host's other atoms, these have drawn apart: In–O from 2.23 to 3.11 Å and O–In from 2.18 to 2.90 Å."}, "primitive_cell_Å": ["5.0785 5.0785 5.0785", "5.0785 -5.0785 -5.0785", "-5.0785 5.0785 -5.0785"], "supercell_matrix": [[-1, 1, 0], [-1, -1, -2], [-1, -2, -1]], "nearest_image_Å": 14.4}, "run_times": ["r²SCAN relaxation in VASP, with core levels and a triplet's single point, 2 runs (159 to 160 atoms): 966 to 2,293 s each on 16 vCPUs (AMD EPYC).", "r²SCAN relaxation of the perfect cell in VASP, with core levels and Bader charges (160 atoms): 545 s on 16 vCPUs (AMD EPYC).", "r²SCAN single point in VASP, and its Bader charges in critic2, 3 runs (159 to 160 atoms): 422 to 965 s each on 16 vCPUs (AMD EPYC).", "r²SCAN single points without a core hole and with each, in VASP, from a semilocal warm-up, 4 runs (159 to 160 atoms): 1,473 to 5,791 s each on 16 vCPUs (AMD EPYC).", "r²SCAN single points without a core hole and with each, in VASP, from a semilocal warm-up (160 atoms): 2,080 s on 32 vCPUs (Intel Xeon).", "HSE06 single point without a core hole, in VASP, from a semilocal warm-up, 2 runs (159 to 160 atoms): 1,614 to 2,183 s each on 16 vCPUs (AMD EPYC, Intel Xeon).", "HSE06 single point with a core hole, in VASP, from a semilocal warm-up, 5 runs (159 to 160 atoms): 1,408 to 3,132 s each on 16 vCPUs (AMD EPYC, Intel Xeon).", "PBEsol single points without a core hole and with each, in VASP, from a semilocal warm-up, 3 runs (159 to 160 atoms): 446 to 1,301 s each on 16 vCPUs (AMD EPYC).", "PBEsol single point without a core hole, in VASP, from a semilocal warm-up (160 atoms): 215 s on 16 vCPUs (AMD EPYC)."]}